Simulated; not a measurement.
{"formula": "Ca(SCN)2", "space_group": "C2/c", "property": "point defect", "of": {"defect": "Li on Ca's site"}, "method": {"name": "HSE06 supercell at one k-point, with the atoms held where r²SCAN left them after a search in PBEsol, and corrected for its size", "program": "VASP 6.6.1, with our DFT code for the band gap and the permittivities, and pydefect 0.10.1 for the correction", "known_error": "Only two deep acceptors' levels were checked, which were 0.06 and 0.13 eV deeper than measured; it binds localised holes less deeply than our study in r²SCAN, by up to 2 eV in the widest gaps."}, "notes": ["Charges from +1 to −1 were calculated, in a supercell of 56 atoms whose images lie 10.1 Å apart. There, at one mean-value k-point, away from Γ, VASP relaxed ten defect structures with PBEsol, and then, with r²SCAN, the best at each charge that the defect held. A relaxation stops, often at its first step in the second functional, once it is predicted to gain under 4 meV more in the first or 8 meV in the second, and that gain is counted. One that runs out of steps may have up to 50 meV left. The size correction (after Kumagai and Oba) uses a static permittivity of 5.7 to 8.6 by axis.", "Only the nearest neighbours are listed, so longer bonds may be left out.", "The remaining notes are on the crystal's structure and ground state.", "The gap in r²SCAN is typically 20 to 30% too narrow, by our tests."], "caution": "Some of these results are doubtful; see the notes after them.", "values": {"host_band_gap_eV": 4.6, "stable_charges": [0, -1], "further_charges_may_be_stable": true, "transition_levels": [{"charges": "0/-1", "above_valence_band_eV": null, "below_conduction_band_eV": null}]}, "structure": {"cell": {"a": 9.754, "b": 6.404, "c": 7.761, "beta": 90.29}, "sites": [["Ca", "4e", 0, 0.0883, 0.25], ["C", "8f", 0.1162, 0.3599, 0.8979], ["N", "8f", 0.0566, 0.2128, 0.95], ["S", "8f", 0.2006, 0.4426, 0.3233]], "relaxed_in": "r²SCAN", "starting_structure": "a measured one from the Crystallography Open Database"}, "ground_state": {"method": "r²SCAN", "program": "our DFT code", "energy_above_hull_meV_per_atom": 193, "magnetic_order": "none"}, "notes_on_the_results": {"notes": ["VASP then ran HSE06 on two of the defect's structures and on the perfect cell, with the atoms held. Those are the states that were stable in r²SCAN or might become so, and the hybrid hasn't tested any other charge. The valence-band top is the perfect cell's highest level, moved by r²SCAN's step from its k-point to the true top, and the gap of 4.6 eV is HSE06's by our DFT code.", "As the Fermi level rises through the gap, the defect's charge goes from 0 to −1. (0/−1) isn't settled: at a charge of 0, the study in r²SCAN, with self-interaction taken out, traps its hole, and the hybrid binds it less than that study does, and by under 0.6 eV if at all, on a structure from that study. It isn't known whether the defect can turn positive.", "Counting from the valence-band top, the study from r²SCAN's energies, in the same gap, has (0/−1) at 1.03 eV. That study's energy at a charge of 0 isn't plain r²SCAN's, whose self-interaction tends to spread a carrier. The trapped hole's energy is taken from its orbital, as calculated in the same structure without that carrier.", "At a charge of −1, it has 2 N at 2.04 to 2.07 Å and 1 S at 2.68 Å, where Ca had 4 N at 2.53 Å and 4 S at 3.05 to 3.12 Å (of which 2 N are now 2.97 to 3.66 Å away and 3 S are now 3.27 to 3.60 Å away), and lies 0.9 Å off the site.", "With self-interaction taken out, the study in r²SCAN traps a hole 1.03 eV from the valence-band top, at a charge of 0. Methods can differ by half an eV or more on such a carrier, even on one structure.", "These further numbers aren't settled. A state at a charge of 0 isn't counted, since a carrier is bound less than in r²SCAN with its self-interaction taken out. If it is counted, then by HSE06's own states, at 0 and −1, (0/−1) lies 0.53 eV above the valence-band top.", "No starting structure put a second hole into the first one's distortion, so a state with two may lie lower than any here, which would deepen its level or add one.", "HSE06 often makes so wide a gap too narrow, by a few tenths of an eV or, in the widest, by over 2 eV, so levels may lie further from one edge or both than is given, and one just inside the true gap may be missed."]}, "run_times": {"this_property": ["Our DFT code, r²SCAN single point (14 atoms, 48 k-points): 9 s on 4 vCPUs (Intel Xeon Platinum 8488C).", "Our DFT code, HSE06 single point with band energies (14 atoms, 24 k-points, bands at 7 k-points): 73 s on 16 vCPUs (AMD EPYC).", "Our DFT code, r²SCAN single point with band energies (14 atoms, 75 k-points, bands at 4 k-points): 12 s on 4 vCPUs (AMD EPYC).", "Our DFT code, r²SCAN DFPT Γ-point phonons, permittivity and Born charges with their ground state (14 atoms, 48 k-points, further k-points of its own for the field's response): 26 s on 16 vCPUs (AMD EPYC).", "pydefect, finite-size charge corrections, 19 runs: 2 to 4 s each on 4 vCPUs, summing to 57 s.", "Its runs, timed or not, include those on the perfect crystal, and the semilocal search for the defect's structures."]}}